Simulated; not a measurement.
{"formula": "Ba3AgBi2O9", "space_group": "P-3m1", "property": "plasma frequency and Fermi velocity", "method": {"name": "r²SCAN", "program": "The DFT code and BoltzTraP2 26.3.1", "known_error": "In our tests on 28 metals, its plasma frequencies missed the measured ones by 13% in the median and were mostly too high, most of all in the magnets Fe and FeSn, at 1.7 and 2.6 times the measured."}, "notes": ["BoltzTraP2 interpolated the bands from 238 irreducible k-points. The sums over the Fermi surface are at 300 K, without spin–orbit coupling. The plasma frequency is Drude's, unscreened. All electrons are taken to have one mean free path λ, which isn't calculated. Correlations that make electrons heavier are left out."], "caution": "The crystal's structure or ground state is in some doubt; see the notes after the results.", "values": {"plasma_frequency_eV": 2.52, "rms_fermi_velocity_1e5_m_per_s": 3.62, "resistivity_times_mean_free_path_1e-16_ohm_m2": 31.5, "lowest_plasma_frequency_eV": 1.97, "highest_plasma_frequency_eV": 2.75, "resistivity_times_mean_free_path_along_best_axis_1e-16_ohm_m2": 26.5, "resistivity_times_mean_free_path_along_worst_axis_1e-16_ohm_m2": 50.6}, "structure": {"cell": {"a": 6.019, "c": 7.412}, "sites": [["Ag", "1a", 0, 0, 0], ["Ba", "1b", 0, 0, 0.5], ["Ba", "2d", "1/3", "2/3", 0.1546], ["Bi", "2d", "1/3", "2/3", 0.6713], ["O", "3f", 0.5, 0, 0.5], ["O", "6i", 0.1674, 0.8326, 0.8314]], "relaxed_in": "r²SCAN", "starting_structure": "a calculated one from the Alexandria database"}, "ground_state": {"method": "r²SCAN", "program": "dft", "energy_above_hull_meV_per_atom": 25, "magnetic_order": "none"}, "notes_on_the_results": {"notes": ["The plasma frequency is 2.75 eV in the ab plane and 1.97 along c, with a root mean square of 2.52. On their own k-mesh, these sums have 0.29 states per eV and atom at the Fermi level.", "The resistivity times λ is 26.5 × 10⁻¹⁶ Ω m² in the ab plane and 50.6 along c, with a harmonic mean of 31.5.", "The remaining notes are on the crystal's structure and ground state.", "By the formula's charges, there are holes on its Ag or its anions, which r²SCAN may spread too far. So the real crystal may have moments or a gap, as most other salts with such holes do in our calculations."]}, "run_times": {"this_property": ["r²SCAN single point with band energies, 5 runs (15 atoms, 243 k-points): from 12 s (bands at 101 k-points) to 18 s (bands at 320 k-points) on 16 vCPUs (AMD EPYC), summing to 75 s.", "BoltzTraP2, band interpolation and Boltzmann transport, 3 runs (15 atoms, 3 bands): from 2 s (55 irreducible k-points) to 4 s (101 irreducible k-points) on 4 vCPUs (Intel Xeon), summing to 9 s.", "Together these used 21 vCPU-minutes."]}}